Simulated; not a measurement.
{"formula": "Li4Ta3NbO12", "space_group": "R3", "property": "Seebeck coefficient against doping and temperature", "of": {"carriers": "electrons"}, "method": {"name": "Boltzmann equation at a constant relaxation time, on HSE06's bands with spin–orbit coupling, as our own script fitted them to its levels and r²SCAN's", "program": "The DFT code and BoltzTraP2 26.3.1", "known_error": "In our only tests with gaps over 1 eV in r²SCAN, on three oxides and TiCoSb, whose gaps reach 2.2 eV, it fell short of all 14 measured coefficients, typically by a third. Our checks add no k-points between the lines that a note describes, so a value can occasionally be off by several times what they show, above all where many bands cross near an edge, as in a supercell."}, "notes": ["Each mass is that of one parabolic band with as many electrons and the same conductivity or Seebeck coefficient.", "The values without an axis are for grains of all orientations side by side.", "While one sign of carrier conducts, the coefficient depends on how the relaxation time changes with energy, and not on its length. The second set of values has scattering in proportion to the density of states, which in doped crystals missed measurements by more, nearly always falling short, and sometimes had the wrong sign.", "Doping only moves the Fermi level in the static crystal's bands, which is crude at 10²¹ per cm³. Phonon drag and polarons are left out, and whether the crystal can be so doped or so heated isn't calculated.", "The remaining notes are on the crystal's structure and ground state.", "In a wide-gap oxide of Ti, V, Nb, Ta, Mo or W, the gap in r²SCAN is typically 0 to 15% below the measured edge of absorption, by our tests."], "caution": "Some of these results are doubtful; see the notes after them.", "values": {"net_doping_per_cm3": [1e+18, 1e+19, 1e+20, 1e+21], "seebeck_coefficient_microvolt_per_K": {"300 K": [-706, -508, -312, -132], "600 K": [-777, -579, -381, -185], "900 K": [-806, -608, -410, -211]}, "seebeck_coefficient_with_scattering_by_density_of_states_microvolt_per_K": {"300 K": [-632, -435, -242, -86], "600 K": [-733, -535, -338, -153], "900 K": [-780, -581, -383, -190]}, "seebeck_coefficient_by_axis_microvolt_per_K": {"a": {"300 K": [-702, -503, -308, -126], "600 K": [-773, -575, -377, -182], "900 K": [-807, -608, -410, -212]}, "c": {"300 K": [-709, -511, -316, -137], "600 K": [-780, -582, -384, -188], "900 K": [-806, -608, -409, -209]}}, "conductivity_over_relaxation_time_1e18_per_ohm_m_s": {"300 K": [0.014, 0.14, 1.4, 13], "600 K": [0.011, 0.11, 1.1, 10], "900 K": [0.0089, 0.089, 0.88, 8.2]}, "conductivity_over_relaxation_time_by_axis_1e18_per_ohm_m_s": {"a": {"300 K": [0.01, 0.1, 1.0, 9.1], "600 K": [0.0078, 0.078, 0.77, 7.0], "900 K": [0.0061, 0.061, 0.61, 5.6]}, "c": {"300 K": [0.022, 0.22, 2.2, 21], "600 K": [0.018, 0.18, 1.8, 17], "900 K": [0.014, 0.14, 1.4, 13]}}, "fermi_level_above_the_conduction_band_bottom_eV": {"300 K": [-0.14, -0.08, -0.02, 0.06], "600 K": [-0.35, -0.23, -0.11, 0.02], "900 K": [-0.58, -0.4, -0.22, -0.03]}, "conductivity_mass_in_electron_masses": {"300 K": [2.0, 2.0, 2.0, 2.2], "600 K": [2.5, 2.5, 2.5, 2.8], "900 K": [3.2, 3.2, 3.2, 3.4]}, "seebeck_mass_in_electron_masses": {"300 K": [5.2, 5.2, 5.2, 5.1], "600 K": [4.5, 4.5, 4.5, 4.2], "900 K": [3.8, 3.8, 3.7, 3.5]}, "highest_power_factor_over_relaxation_time_1e10_W_per_m_K2_s": {"300 K": 23, "600 K": 35, "900 K": 37}, "doping_at_that_power_factor_per_cm3": {"300 K": 7e+20, "600 K": 1e+21, "900 K": 1e+21}, "seebeck_coefficient_at_that_power_factor_microvolt_per_K": {"300 K": -160, "600 K": -185, "900 K": -211}, "gap_of_these_bands_eV": 5.12}, "structure": {"cell": {"a": 5.136, "c": 27.638}, "sites": [["Li", "3a", 0, 0, 0], ["Li", "3a", 0, 0, 0.2489], ["Li", "3a", 0, 0, 0.4987], ["Li", "3a", 0, 0, 0.7482], ["Ta", "3a", 0, 0, 0.1405], ["Ta", "3a", 0, 0, 0.3905], ["Ta", "3a", 0, 0, 0.8904], ["Nb", "3a", 0, 0, 0.6402], ["O", "9b", 0.0459, 0.7025, 0.3567], ["O", "9b", 0.0469, 0.3439, 0.1067], ["O", "9b", 0.0469, 0.3436, 0.6066], ["O", "9b", 0.0471, 0.703, 0.8567]], "relaxed_in": "r²SCAN", "starting_structure": "an ordered model of a disordered alloy, made by putting other elements into a structure from the Materials Project or the Crystallography Open Database and relaxing it with the learned potential PET-OMat"}, "ground_state": {"method": "r²SCAN", "program": "dft", "energy_above_hull_meV_per_atom": 1, "magnetic_order": "none"}, "notes_on_the_results": {"notes": ["The bands are r²SCAN's, corrected by a fit to HSE06's own levels at 35 k-points. Near the edges the fit misses a point that is left out of it by about 2 meV, on average.", "The bands have a gap of 5.12 eV, against a gap of 4.07 eV in r²SCAN with spin–orbit coupling.", "Within 0.3 eV of their bottom, the conduction bands have minima at Γ (one valley), at a point near k = (0.57, −0.42, 1.06) (6 valleys, with one spin, 0.02 eV higher), at Γ (one valley, 0.08 eV higher), at a point near k = (0.48, −0.26, 1.45) (6 valleys, with one spin, 0.23 eV higher) and further off at other points. Here k is in the reciprocal axes of the conventional cell. Valleys with a barrier of under 15 meV between them count as one. Where the coupling parts the spins, a valley that is named for a point may lie beside it. Where two bands cross, the interpolation can make the crossing look like a valley.", "The sums count the calculated bands' states within 1.2 eV of the band edges, with BoltzTraP2's limit on the Fermi function's argument (fd._FD_XMAX) set to 60. For the second set, our script finds the mean squared velocity at each energy in bins of 0.005 meV, on up to eight randomly shifted k-meshes.", "BoltzTraP2 interpolated the bands from 1,298 k-points that symmetry leaves distinct, and misses further points near the edges by about 1 meV. The crystal's lattice planes lie up to 9.2 Å apart, so each k-point near a band edge was put on a line of 16 across the zone, at right angles to those planes. As a check, the sums were repeated with lines of half as many, and with a Fourier series that is smoother from one line to the next, each time with other random shifts. That changes the given tables of Seebeck coefficients and conductivities by 1% or less, with a coefficient's size taken as at least 86 μV/K and at most 500.", "The highest power factor is sought among the dopings of 10¹⁷ to 10²¹ per cm³ that give the coefficient the carriers' own sign, and leave the Fermi level within 0.5 eV of the gap. At 600 and 900 K it is still rising at one of those limits."]}, "run_times": {"this_property": ["r²SCAN+SOC single point with band energies, 17 runs (20 atoms, 49 k-points): from 12 s (bands at 4 k-points) to 3.0 min (bands at 96 k-points) on 16 vCPUs, summing to 22 min.", "Gaussian-process model of a hybrid's correction to the bands, 3 runs: 2 to 3 s each on 4 vCPUs (AMD EPYC), summing to 8 s.", "HSE06+SOC single point with band energies, 2 runs (20 atoms, 25 k-points, light settings): 3.3 min (bands at 12 k-points) and 4.1 min (bands at 18 k-points) on 16 vCPUs (AMD EPYC).", "BoltzTraP2, band interpolation and Boltzmann transport, 3 runs (20 atoms, 38 bands): from 56 s (650 irreducible k-points) to 71 s (1,298 irreducible k-points) on 4 vCPUs (Intel Xeon), summing to 3.3 min.", "BoltzTraP2, band interpolation and search for valleys (20 atoms, 38 bands, 248 irreducible k-points): 3 s on 4 vCPUs (Intel Xeon).", "Together these used 7.9 vCPU-hours."]}}